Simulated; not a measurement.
{"formula": "PaSeBr", "space_group": "Pmmn", "property": "relaxed structure and formation energy", "method": {"name": "r²SCAN+rVV10", "program": "dft", "known_error": "On compounds of Pa to Cm in our tests, with or without rVV10, it missed over 50 measured formation enthalpies by 0.07 to 0.08 eV per atom and 147 volumes by 2.2% on average. Its competing phases and elements may have used any of our builds. Put on one zero, their energies agreed within 0.13 meV per atom in nine of ten, but about one magnetic run in fifty ended in another state."}, "notes": ["The values with spin–orbit coupling rest on a further run, with no atom moved and the spins started along c. All the others leave it out. With Pa to Cm we haven't tested the coupling's effect on the formation energy against measurement, and it can differ much between functionals and between programs.", "The hull is built from a list of measured and predicted phases of these elements, in the same method. Most of those were relaxed by a learned potential and then loosely by DFT, which in a few left the potential's cell as it was.", "In our tests the cohesive energies of Th to Cm missed by up to 1 eV per atom.", "The states at the Fermi level are averaged over about 0.1 eV.", "Our list of phases has no other structure of this formula, so none was compared.", "Few compounds of Pa have been made, so a missing competing phase is likelier than usual.", "A partly filled 5f shell has several states in r²SCAN, and a calculation can end in one that is up to 0.1 eV per atom above the lowest, with another gap and another ranking of the magnetic orders.", "The moments on protactinium are the spins alone, without the orbital moment, which opposes the spin and is usually as large or larger. The real moments on protactinium, and their order, may be quite different, or they may vanish.", "Protactinium has no stable isotope, so this crystal is radioactive.", "r²SCAN puts the filled 5f levels of protactinium too high and the empty ones too low, which can close a gap.", "Without a U, r²SCAN+rVV10 can turn an insulating oxide or halide with moments into a metal.", "r²SCAN+rVV10 can give a metal moments that are too large, or that the real one lacks, and can choose the wrong order."], "caution": "Some of these results are doubtful; see the notes after them.", "structure": {"origin_choice": 2, "cell": {"a": 3.802, "b": 5.659, "c": 8.33}, "sites": [["Pa", "2a", 0.25, 0.25, 0.13], ["Se", "2b", 0.25, 0.75, 0.1355], ["Br", "2b", 0.25, 0.75, 0.6097]], "relaxed_in": "r²SCAN+rVV10", "before_relaxation": {"source": "a calculated one from the Alexandria database", "space_group": "P2_1/m", "cell": {"a": 3.929, "b": 5.653, "c": 9.542, "beta": 100.14}, "sites": [["Pa", "2e", 0.2038, 0.25, 0.3915], ["Se", "2e", 0.8018, 0.25, 0.6206], ["Br", "2e", 0.6065, 0.25, 0.164]]}}, "values": {"formation_energy_eV_per_atom": -1.513, "energy_above_hull_meV_per_atom": 96, "cohesive_energy_eV_per_atom": 5.2, "band_gap_eV": 0.0, "states_at_fermi_level_per_eV_per_atom": 0.44, "unenhanced_sommerfeld_coefficient_mJ_per_K2_per_mol_of_atoms": 1.05, "density_g_per_cm3": 7.23, "volume_Å3_per_atom": 29.87, "magnetic_order": "antiferromagnetic", "kind_of_order_is_decided_in_this_method": true, "net_moment_μB_per_formula_unit": 0.0, "formation_energy_with_spin_orbit_eV_per_atom": -1.517, "band_gap_with_spin_orbit_eV": 0.0, "states_at_fermi_level_with_spin_orbit_per_eV_per_atom": 0.51, "dimensions_of_bonding": 2, "is_polar": false, "nearest_neighbours_Å": {"Pa–Se": 2.83, "Pa–Br": 2.88}, "neighbours": {"Pa": "4 Se (2 at 2.83 and 2 at 2.92 Å), 2 Br at 2.88 Å and 2 Pa at 3.80 Å [PaSe₄Br₂ octahedron, angles 81 to 98°]", "Se": "4 Pa (2 at 2.83 and 2 at 2.92 Å)", "Br": "2 Pa at 2.88 Å (82° apart)"}, "lowest_mixture_of_other_formulas": [{"formula": "Pa2Se3", "space_group": "Pnma", "share_of_atoms": 0.556, "formation_energy_eV_per_atom": -1.588, "structure_is_by_analogy": true}, {"formula": "PaBr3", "space_group": "Cmcm", "share_of_atoms": 0.444, "formation_energy_eV_per_atom": -1.637, "structure_is_by_analogy": true}], "energy_above_that_mixture_meV_per_atom": 96}, "notes_on_the_results": {"notes": ["DFT reaches this structure both by itself and after a learned potential has taken the relaxation's first steps. No distortion of lower symmetry was looked for, except any that an order of spins or orbitals brings, so the crystal may be unstable against one.", "The crystal's relaxation began in space group P2_1/m with 6 atoms in the primitive cell, and ended within 0.03 Å of the higher symmetry of space group Pmmn.", "Through its 4 Se and 2 Br, Pa shares edges with 6 Pa, and corners with 2 Pa (Pa–Se–Pa 178°).", "The strongest bonds, judged by their lengths, form layers, and the shortest contact between those is Br–Br at 3.87 Å.", "The formation energy is relative to tetragonal Pa, trigonal Se and solid Br₂.", "In its magnetic order, a distortion strains the crystal by up to 1.1% and shifts atoms by up to 0.06 Å, which is averaged out in the structure that is given."]}, "run_times": {"relaxation_and_ground_state": ["The learned potential PET-MAD, first guess at the structure, which DFT may not use (6 atoms): 12 s on 4 vCPUs (AMD EPYC).", "r²SCAN+rVV10 single point, 3 runs (6 atoms): from 18 s (240 k-points, light settings) to 24 s (40 k-points, spin-polarised) on 4 vCPUs (Intel Xeon), summing to 61 s.", "r²SCAN+rVV10 single point, 19 runs (spin-polarised, light settings): from 6 s (6 atoms, 240 k-points) to 2.8 min (24 atoms, 90 k-points) on 16 vCPUs, summing to 7.9 min.", "r²SCAN+rVV10 relaxation, 15 runs: from 7 s (6 atoms, 210 k-points, 5 steps) to 2.8 min (12 atoms, 120 k-points, spin-polarised, 9 steps) on 16 vCPUs, summing to 12 min.", "r²SCAN+rVV10 single point with band energies (12 atoms, 288 k-points, bands at 320 k-points, spin-polarised): 2.3 min on 16 vCPUs (Intel Xeon).", "r²SCAN+rVV10 single point with density of states (12 atoms, 64 k-points, 512-point k-mesh for the density of states, spin-polarised): 63 s on 16 vCPUs (Intel Xeon).", "r²SCAN+rVV10+SOC single point with density of states (12 atoms, 64 k-points, 512-point k-mesh for the density of states): 4.5 min on 16 vCPUs (Intel Xeon).", "Together these used 7.5 vCPU-hours."]}}